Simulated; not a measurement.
{"formula": "GaBi", "space_group": "P4/nmm", "property": "band gap", "method": {"name": "HSE06, without phonons or spin–orbit coupling, but for the values that name the coupling", "program": "dft", "known_error": "In our tests HSE06 closed several narrow gaps, of up to 0.3 eV, and an optical one of 0.75 eV. A zero can also be false where the real crystal has a lower symmetry."}, "caution": "The crystal's structure or ground state is in some doubt; see the notes after the results.", "structure": {"origin_choice": 2, "cell": {"a": 3.237, "c": 10.265}, "sites": [["Ga", "2c", 0.25, 0.25, 0.0672], ["Bi", "2c", 0.25, 0.25, 0.3338]], "relaxed_in": "r²SCAN+rVV10", "starting_structure": "a calculated one from the Alexandria database"}, "values": {"band_gap_eV": 0.0, "band_gap_with_spin_orbit_eV": 0.0}, "ground_state": {"method": "r²SCAN+rVV10", "program": "dft", "energy_above_hull_meV_per_atom": 74, "band_gap_eV": 0.0, "band_gap_with_spin_orbit_eV": 0.0, "magnetic_order": "none"}, "notes_on_the_results": {"notes": ["When HSE06 is made self-consistent with spin–orbit coupling, there is still no gap.", "The remaining notes are on the crystal's structure and ground state.", "The crystal's relaxation began in space group P2_1/m with 4 atoms in the primitive cell, and ended within 0.03 Å of the higher symmetry of space group P4/nmm.", "Another structure of this formula, one from the Materials Project in space group F-43m, lies 69 meV per atom below the crystal."]}, "run_times": {"this_property": ["HSE06 single point with band energies (4 atoms, 140 k-points, bands at 8 k-points): 10 s on 16 vCPUs (AMD EPYC).", "r²SCAN+SOC single point with band energies (4 atoms, 240 k-points, with a search for the band edges over many further k-points): 11 s on 16 vCPUs (AMD EPYC).", "HSE06+SOC single point with band energies (4 atoms, 140 k-points, bands at 4 k-points): 82 s on 16 vCPUs (AMD EPYC).", "r²SCAN single point (4 atoms, 100 k-points): 6 s on 4 vCPUs (AMD EPYC).", "r²SCAN single point (4 atoms, 1,936 k-points): 12 s on 16 vCPUs (AMD EPYC).", "r²SCAN single point with band energies (4 atoms, 384 k-points, bands at 543 k-points): 7 s on 16 vCPUs (AMD EPYC).", "Together these used 33 vCPU-minutes."]}}